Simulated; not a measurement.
{"formula": "Cs2LaYSe4", "space_group": "P2/m", "property": "electric field gradients and quadrupole couplings", "method": {"name": "r²SCAN+rVV10", "program": "dft", "known_error": "In our tests on 74 crystals, 83 quadrupole couplings of various elements lay typically 10% from the measured ones, and within 25% four times in five, though small ones can be far off."}, "notes": ["The gradients are for atoms at rest. Vzz is the tensor's principal value of largest size. A coupling is the size of eQVzz/h, for the isotope's tabulated quadrupole moment Q (Stone, IAEA, INDC(NDS)-0833, 2021). A site's number counts its element's sites in the structure's order.", "The remaining notes are on the crystal's structure and ground state.", "The gap in r²SCAN+rVV10 is typically 20 to 30% too narrow, by our tests."], "values": {"sites": {"Cs1": {"Vzz_1e21_V_per_m2": -12.3, "asymmetry": 0.08, "isotope": "133Cs", "quadrupole_coupling_size_MHz": 1.02, "highest_NQR_line_MHz": 0.218}, "Cs2": {"Vzz_1e21_V_per_m2": -14.3, "asymmetry": 0.08, "isotope": "133Cs", "quadrupole_coupling_size_MHz": 1.18, "highest_NQR_line_MHz": 0.253}, "La": {"Vzz_1e21_V_per_m2": 5.03, "asymmetry": 0.38, "Vzz_axis": "at 63° to its shortest bond (to Se)", "isotope": "139La", "quadrupole_coupling_size_MHz": 25.0, "highest_NQR_line_MHz": 5.29}, "Y": {"Vzz_1e21_V_per_m2": 1.85, "asymmetry": 0.04}, "Se1": {"Vzz_1e21_V_per_m2": 3.13, "asymmetry": 0.54}, "Se2": {"Vzz_1e21_V_per_m2": -3.39, "asymmetry": 0.63}}}, "structure": {"cell": {"a": 7.512, "b": 4.334, "c": 8.688, "beta": 106.69}, "sites": [["Cs", "1a", 0, 0, 0], ["Cs", "1e", 0.5, 0.5, 0], ["La", "1f", 0, 0.5, 0.5], ["Y", "1g", 0.5, 0, 0.5], ["Se", "2m", 0.2418, 0, 0.6919], ["Se", "2n", 0.2809, 0.5, 0.3119]], "relaxed_in": "r²SCAN+rVV10", "starting_structure": "a calculated one from the Alexandria database"}, "ground_state": {"method": "r²SCAN+rVV10", "program": "dft", "energy_above_hull_meV_per_atom": 9, "magnetic_order": "none"}, "run_times": {"this_property": ["r²SCAN+rVV10 single point with electric field gradients (8 atoms, 140 k-points): 25 s on 4 vCPUs (Intel Xeon)."]}}